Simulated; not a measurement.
{"formula": "(C2H10N2)(C4H2O4)", "space_group": "P-1", "property": "orbital make-up of the electronic states", "method": {"name": "r²SCAN+rVV10, with Löwdin's projections of the states", "program": "our DFT code", "known_error": "In our tests on 61 crystals, our DFT code and VASP agreed within 0.05 eV on a centre and 1 point on a share nine times in ten, but another choice of orbitals often changes a share by 10 to 60% of itself, and typically moves a centre by 0.1 eV, or by 0.3 for an early metal's d and 0.7 for a metal's p."}, "notes": ["Our DFT code projects the states on free atoms' orbitals, made orthogonal by Löwdin's method, and our own script averages over energy, so counts and shares are approximate.", "A shell's centre is the mean energy of the middle 80% of its filled states, over all its element's atoms, and its marks are the means around their 10% and 90% points. Its count includes its share of the bonds, so a formally empty shell has one too.", "What a shell has below the lowest energy that is counted, as in the 2s bands of N, O and F, is left out, so its count can be short.", "Energies are from the valence-band top, and states are counted down to −12 eV. A shell may have gaps between its marks, so its centre is a mean and needn't be a level. Weight in a distant band can pull a mark far out, and the centre too.", "The shares of the highest filled and the lowest empty state are means over any states that are degenerate with them. Those within 0.3 eV can differ, since a flatter band nearby can outweigh that state.", "The rest of the states lies in shells that aren't named, such as most elements' outer s, or in no orbital, as between the atoms.", "The remaining notes are on the crystal's structure and ground state.", "In a crystal of molecules, the gap in r²SCAN+rVV10 was typically 35 to 45% narrower than by G₀W₀ in our tests."], "structure": {"cell": {"a": 5.011, "b": 5.602, "c": 7.076, "alpha": 89.95, "beta": 103.52, "gamma": 100.99}, "sites": [["C", "2i", 0.1031, 0.4191, 0.0406], ["C", "2i", 0.1137, 0.0475, 0.5688], ["C", "2i", 0.3265, 0.9048, 0.6649], ["H", "2i", -0.0015, 0.2289, 0.0358], ["H", "2i", 0.1024, 0.4593, 0.3308], ["H", "2i", 0.1549, 0.2396, 0.6119], ["H", "2i", 0.262, 0.4324, 0.9566], ["H", "2i", 0.3262, 0.6868, 0.2542], ["H", "2i", 0.4133, 0.411, 0.2933], ["O", "2i", 0.2661, 0.6741, 0.6404], ["O", "2i", 0.4427, 0.9804, 0.2366], ["N", "2i", 0.2436, 0.498, 0.2444]], "relaxed_in": "r²SCAN+rVV10", "starting_structure": "a measured one from the Crystallography Open Database"}, "values": {"filled_shells": {"C 2p": {"electrons_per_atom": 2.6, "centre_eV": -4.96, "lower_mark_eV": -9.0, "upper_mark_eV": -1.4}, "H 1s": {"electrons_per_atom": 0.6, "centre_eV": -5.95, "lower_mark_eV": -9.5, "upper_mark_eV": -3.0}, "O 2p": {"electrons_per_atom": 4.7, "centre_eV": -2.39, "lower_mark_eV": -6.5, "upper_mark_eV": -0.2}, "N 2p": {"electrons_per_atom": 4.0, "centre_eV": -6.78, "lower_mark_eV": -8.9, "upper_mark_eV": -3.4}}, "shares_within_0.3_eV_of_the_valence_band_top_percent": {"O 2p": 84, "C 2p": 8, "N 2p": 4, "H 1s": 1, "the rest": 2}, "shares_within_0.3_eV_of_the_conduction_band_bottom_percent": {"C 2p": 69, "O 2p": 26, "H 1s": 1, "the rest": 4}, "shares_of_the_highest_filled_state_percent": {"O 2p": 78, "C 2p": 14, "N 2p": 4, "H 1s": 1, "the rest": 3}, "shares_of_the_lowest_empty_state_percent": {"C 2p": 70, "O 2p": 22, "H 1s": 2, "the rest": 6}}, "ground_state": {"method": "r²SCAN+rVV10", "program": "our DFT code", "energy_above_hull_meV_per_atom": 125, "magnetic_order": "none"}, "run_times": {"this_property": ["Our DFT code, r²SCAN+rVV10 single point with density of states (24 atoms, 120 k-points, 960-point k-mesh for the density of states): 30 s on 16 vCPUs (AMD EPYC)."]}}